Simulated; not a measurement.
{"formula": "Sr3SiO", "space_group": "Pnma", "property": "point defect", "of": {"defect": "interstitial H"}, "method": {"name": "r²SCAN+rVV10 supercell at one k-point, searched from several starting structures in PBEsol, corrected for its size, and set against HSE06's band edges", "program": "VASP 6.6.1, with our DFT code for the band edges and the permittivity, and pydefect 0.10.1 for the correction", "known_error": "Hydrogen's levels were 0.07 eV from measured ones on average in eight semiconductors; formation energies were 0.5 eV off for Schottky and Frenkel pairs, nearly all in halides, and a like calculation of neutral oxygen vacancies was 0.8 eV off."}, "notes": ["Charges from +1 to −1 were calculated, in a supercell of 60 atoms whose images lie 10.0 Å apart. There, at one mean-value k-point, away from Γ, VASP relaxed twelve defect structures with PBEsol, and then, with r²SCAN+rVV10, the best at each charge that the defect held. A relaxation stops, often at its first step in the second functional, once it is predicted to gain under 4 meV more in the first or 8 meV in the second, and that gain is counted. One that runs out of steps may have up to 50 meV left. The size correction (after Kumagai and Oba) uses a static permittivity of 24 to 28 by axis, from our DFT code's perturbation theory with r²SCAN. That functional gives this crystal a direct gap of only 0.50 eV, so the permittivity is a rough one, from a coarse k-mesh that avoids the points of high symmetry.", "H₂ and O₂ are taken as no richer than at 1000 K and 1 bar, and all else is at 0 K. Steam and hydrogen's other gaseous compounds are counted only as solids at 0 K, so in a crystal that hydrogen reduces easily the true formation energy is higher.", "Only its likeliest places were calculated, so a lower one may have been missed. Only the nearest neighbours are listed, so longer bonds may be left out."], "caution": "Some of these results are doubtful; see the notes after them.", "values": {"host_band_gap_eV": 0.7, "stable_charges": [1, -1], "further_charges_may_be_stable": true, "transition_levels": [{"charges": "+1/-1", "above_valence_band_eV": 0.56, "below_conduction_band_eV": 0.15}], "formation_energy_with_fermi_level_at_valence_band_top_eV": {"+1": 0.51, "-1": 1.62}, "formation_energy_with_fermi_level_in_mid_gap_eV": 0.86, "growth_for_these_energies": {"favours_the_defect": "most", "chemical_potentials_from_elements_at_0_K_eV": {"H": -0.82}, "in_equilibrium_with": ["solid SrO from the Materials Project", "solid SrH₂ from the Materials Project", "solid SrSi from the Materials Project"]}}, "structure": {"cell": {"a": 7.099, "b": 10.046, "c": 7.103}, "sites": [["Sr", "4c", 0.0069, 0.25, 0.0559], ["Sr", "8d", 0.2237, 0.0289, 0.7234], ["Si", "4c", 0.4811, 0.25, -0.0042], ["O", "4a", 0, 0, 0]], "relaxed_in": "r²SCAN+rVV10", "starting_structure": "a measured one from the Crystallography Open Database"}, "ground_state": {"method": "r²SCAN+rVV10", "program": "our DFT code", "energy_above_hull_meV_per_atom": 0, "magnetic_order": "none"}, "notes_on_the_results": {"notes": ["Aligned by the mean electrostatic potential, HSE06's valence-band top lies 0.18 eV below r²SCAN+rVV10's, and its conduction-band bottom 0.06 eV above r²SCAN+rVV10's, whose gap is 0.47 eV with the supercell's settings. Unless it is said below, a deep level stays put while those edges move, so its depth changes by that edge's shift.", "The level (+1/−1) takes more than one electron at once, but there the charge 0 lies 0.08 eV higher with its electron self-trapped (and its self-interaction taken out), so near that a negative U isn't shown.", "At a charge of +1, it has 1 Si at 1.59 Å. At a charge of −1, it has 4 Sr at 2.19 to 2.58 Å.", "From H₂ gas at 1000 K and 1 bar, whatever else that would form, H⁺ costs 0.40 eV with the Fermi level at the valence-band top.", "These further numbers aren't settled. The distortion that traps the electron costs 0.54 eV, so that its light would peak at 0.10 eV.", "With the Fermi level at the valence-band top, the formation energy is 1.15 eV at a charge of 0. By these runs that charge is never stable.", "The remaining notes are on the crystal's structure and ground state.", "In r²SCAN+rVV10, a gap as narrow as this crystal's is often half the real one, or less."]}, "run_times": {"this_property": ["Our DFT code, r²SCAN single point, 2 runs (20 atoms): 13 s (24 k-points) and 24 s (72 k-points) on 4 vCPUs (AMD EPYC).", "Our DFT code, r²SCAN single point with band energies (20 atoms, 54 k-points, bands at 74 k-points): 15 s on 16 vCPUs (AMD EPYC).", "Our DFT code, r²SCAN single point with band energies, 2 runs (20 atoms): 17 s (54 k-points, bands at 5 k-points) and 17 s (32 k-points, bands at 4 k-points) on 4 vCPUs (AMD EPYC).", "Our DFT code, HSE06 single point (20 atoms, 32 k-points): 62 s on 32 vCPUs (AMD EPYC).", "Our DFT code, r²SCAN DFPT permittivity and Born charges with their ground state (20 atoms, 3×3×3 k-mesh): 3.2 min on 16 vCPUs (AMD EPYC).", "Our DFT code, r²SCAN DFPT Γ-point phonons with their ground state (20 atoms, 3×3×3 k-mesh): 28 min on 16 vCPUs (AMD EPYC).", "pydefect, finite-size charge corrections, 16 runs: 2 to 4 s each on 4 vCPUs (AMD EPYC), summing to 47 s.", "Its runs, timed or not, include those on the perfect crystal, and any on an element, but not those behind its hull of competing phases."]}}